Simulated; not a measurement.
{"material": "amorphous SiO₂", "defect": "Pb in place of Si", "method": "These results are calculated by density functional theory, in the hybrid HSE06 unless a key names another functional. The film is modelled by 6 periodic cells, with no surface, which were chosen from 12 for a low energy, a wide gap and few dangling bonds. First the learned potential PET-MAD-S 1.6 quenched them from the melt at about 80 K/ps, with springs to keep hot anions from pairing. r²SCAN then aged each by keeping whichever of over 100 local disturbances lowered it, and r²SCAN+rVV10 relaxed it to zero stress. Plain r²SCAN then relaxed its atoms once more. Each site is a random Si atom of a cell. The film only relaxes about the defect, and isn't melted or annealed with it, so an impurity that was there during growth may be bonded otherwise. Our plane-wave PAW DFT code relaxed each charge at fixed volume and spin, first in r²SCAN (500 eV) from distorted starts and from the neighbouring charges' structures, and then in HSE06 (450 eV) from the best of those, at the k-point (¼, ¼, ¼), with Γ too for the band edges. Spin–orbit coupling and zero-point motion are left out. Charged cells have Kumagai and Oba's correction, and vertical levels that of Gake et al., both in our own code, with the film's dielectric constants from perturbation theory in r²SCAN, at Γ in one to three of its cells.", "known_error": "In our tests, mostly on vacancies, H and main-group guests in oxides and nitrides, a site's thermodynamic level in HSE06 moved by 0.05 eV in VASP at the same structures (root mean square), by 0.2 in a cell four times as large, and by 0.2 with 60% more starts, which moved a mean of six sites by 0.1. Most hardly moved, and a few by 1 eV or more. Those starts moved HSE06's vertical levels by 0.4 eV, and formation energies in both HSE06 and r²SCAN by 0.2, apart from two sites in Si₃N₄. Where we compared them, HSE06's gaps of such cells lay from about 1.5 eV under measured ones (SiO₂ and AlN) to about 1 over (Nb₂O₅), so whether a level near an edge is in a real film's gap isn't settled.", "check_against_measurements": "In HSE06, eleven vertical levels in amorphous oxides were 0.9 eV from measured absorption, photoemission and detrapping energies (root mean square), which misses our bar of 0.6, though an absorption also has the attraction that these leave out. The error in a change was 1.2 eV, against 2.1 for predicting none. HSE06's thermodynamic levels in two silicate glasses failed against redox potentials in melts: under 80% of pairs were in order, and changes were worse than predicting none. A melt compensates each charge and these cells don't, and the errors follow the defect's charge, by about 1 eV for each unit.", "warnings": ["Some of these results are doubtful; see the notes after them."], "definitions": "A level is the Fermi level at which two relaxed charges are equal in energy, whatever barrier lies between them. A vertical level keeps the atoms of its first charge, and has no attraction between electron and hole. Each method's edges are its own highest filled and lowest empty levels of the same cell with nothing added. They can be tail states, and they and the film's own traps can lie on the miscoordinated atoms that a fast quench leaves. U is the level at which a charge gains an electron less that at which it loses one. It is given only at sites where every carrier is on or beside the defect, and the spin on the Pb changes in both steps with no bond between anions made or broken, so its mean needn't be the difference of the mean levels. A carrier counts as spread if under about half of it lies in a sphere of 15 atoms' volume. So small a cell can't hold a shallow, hydrogen-like state. A state with no unpaired electron is spin-restricted. Each method has its own state of each charge, which is the lowest that it found, except that one with a spread carrier has to be 0.7 eV lower to count, and one with a carrier trapped elsewhere 0.5 eV. Charges that weren't tried can be lower, as the film itself can trap further carriers. A bond is any contact within 0.45 Å of the covalent radii's sum that no third atom bridges at over 80°. Formation energies have the Fermi level at the method's own valence edge, and exchange atoms with fcc Pb and Si. They leave out what the glass itself gained, where undoing the defect shows a gain. If the Pb held all the change, its formal valence would be the charge plus 4. An atom's spin or share is that in its Voronoi cell.", "charges_tried": ["+1", "0", "−1", "−2"], "site": "5 of 6", "place_angstrom": [10.19, 10.55, 8.15], "bonds_of_the_Si_that_was_there_in_r2scan": "O at 1.60, O at 1.61, O at 1.62, O at 1.63 Å", "the_host_cells_atoms_by_number_of_bonds_in_r2scan": {"O": {"2": 72}, "Si": {"4": 36}}, "structure_before_relaxing_made_from_the_r2scan_host": {"lattice_angstrom": [[11.877, -0.06, -0.297], [-0.068, 11.385, -0.465], [-0.317, -0.476, 11.243]], "positions_angstrom": {"O1": [5.76, 6.25, 10.24], "O2": [6.48, -0.36, 7.38], "O3": [9.84, 4.15, 0.96], "O4": [4.8, 6.81, 7.69], "O5": [5.25, 3.54, -0.12], "O6": [11.4, 9.49, 7.95], "O7": [1.22, 1.02, 10.57], "O8": [0.94, 4.47, 8.99], "O9": [3.06, 2.71, 9.34], "O10": [4.76, 6.53, 3.7], "O11": [6.75, 5.13, 1.15], "O12": [8.39, 1.08, 6.36], "O13": [3.46, 5.29, 9.33], "O14": [11.2, 0.19, 5.59], "O15": [4.84, 10.05, 8.8], "O16": [8.43, 9.53, -0.23], "O17": [0.31, 7.93, 6.27], "O18": [10.52, 5.15, 7.31], "O19": [1.69, 4.62, 3.09], "O20": [1.73, 10.85, 5.32], "O21": [11.64, 9.66, 3.37], "O22": [7.74, 4.56, 10.16], "O23": [7.79, 10.16, 4.8], "O24": [3.38, 1.71, 6.04], "O25": [1.14, 8.69, 1.66], "O26": [3.09, -0.08, 7.99], "O27": [7.16, 10.96, 9.42], "O28": [11.54, 10.78, 1.01], "O29": [11.13, 3.67, 3.34], "O30": [5.88, 9.14, 3.41], "O31": [1.48, 3.14, 5.09], "O32": [8.21, 7.13, 0.59], "O33": [2.55, 6.49, 1.58], "O34": [5.38, 1.32, 9.15], "O35": [4.0, 4.14, 4.92], "O36": [0.9, 0.68, 3.74], "O37": [10.39, 8.42, 1.27], "O38": [9.08, 2.22, 2.79], "O39": [0.43, 2.06, 1.6], "O40": [10.5, 5.2, 9.89], "O41": [5.85, 4.47, 8.34], "O42": [8.43, 3.48, 5.41], "O43": [0.14, 6.98, 8.76], "O44": [8.76, 6.06, 5.4], "O45": [2.18, 11.55, 1.0], "O46": [9.72, 10.61, 9.69], "O47": [0.37, 5.49, 5.24], "O48": [2.37, 10.06, 9.78], "O49": [11.27, 2.87, 10.47], "O50": [2.61, 6.65, 6.09], "O51": [4.87, 4.12, 2.52], "O52": [2.78, 4.05, 7.15], "O53": [8.74, 4.79, 3.16], "O54": [9.83, 7.63, 7.18], "O55": [2.08, 3.88, 0.6], "O56": [8.58, 0.67, 0.89], "O57": [3.46, 8.61, 2.96], "O58": [8.94, 10.24, 7.17], "O59": [8.21, 9.15, 2.38], "O60": [2.93, 8.65, 7.65], "O61": [7.23, 0.16, 3.11], "O62": [4.5, 8.36, 5.51], "O63": [6.49, 4.88, 4.53], "O64": [12.04, 5.45, 0.88], "O65": [10.86, 0.6, 8.24], "O66": [10.53, 2.55, 6.63], "O67": [8.22, 3.13, 7.99], "O68": [8.02, 5.79, 7.86], "O69": [1.38, 7.4, 3.87], "O70": [1.12, 1.52, 7.31], "O71": [4.06, 1.26, -0.15], "O72": [6.72, 2.42, 1.75], "Si73": [2.38, 0.64, 6.76], "Si74": [1.17, 6.89, 5.38], "Si75": [8.08, 4.83, 4.62], "Si76": [5.0, 4.93, 3.92], "Si77": [8.91, 2.57, 6.63], "Si78": [0.38, 11.02, 4.43], "Si79": [1.68, 5.13, 1.58], "Si80": [2.34, -0.01, 11.17], "Si81": [4.96, 5.73, 8.9], "Si82": [11.41, 1.22, 6.86], "Si83": [0.97, 2.71, 0.21], "Si84": [2.16, 7.78, 2.51], "Si85": [0.64, 4.23, 4.26], "Si86": [2.52, 4.12, 8.73], "Si87": [3.27, 9.99, 8.44], "Si88": [7.87, 1.35, 2.16], "Si89": [11.62, 9.34, 1.76], "Si90": [11.41, 7.98, 7.39], "Si91": [5.91, 3.77, 1.33], "Si92": [8.62, 11.03, -0.79], "Si93": [7.47, 4.44, 8.57], "Si94": [5.99, -0.18, 8.91], "Si95": [4.7, 8.15, 3.91], "Si96": [9.28, 6.15, 6.92], "Si97": [3.75, 7.59, 6.74], "Si98": [-0.37, 5.43, 8.9], "Si99": [9.73, 3.69, 2.53], "Si100": [0.83, 0.6, 2.14], "Si101": [4.27, 1.99, 10.14], "Si102": [7.25, 6.03, -0.09], "Si103": [7.87, 10.96, 6.2], "Si104": [8.8, 8.56, 1.0], "Si105": [10.65, 4.21, 11.17], "Si106": [7.23, 10.04, 3.3], "Si107": [2.95, 3.27, 5.77], "Pb108": [10.19, 10.55, 8.15]}}, "gap_in_hse06_ev": 7.45, "gap_in_r2scan_ev": 6.3, "levels": [{"charges": "+1/0", "above_valence_edge_in_hse06_ev": 0.38, "below_conduction_edge_in_hse06_ev": 7.07, "above_valence_edge_in_r2scan_ev": -0.34, "notes_on_hse06": ["Here the spin changes on the atoms beside the Pb, and hardly on the Pb itself."]}, {"charges": "0/−1", "above_valence_edge_in_hse06_ev": 4.26, "below_conduction_edge_in_hse06_ev": 3.19, "above_valence_edge_in_r2scan_ev": 3.17}, {"charges": "−1/−2", "above_valence_edge_in_hse06_ev": 5.19, "below_conduction_edge_in_hse06_ev": 2.26, "above_valence_edge_in_r2scan_ev": 4.26}], "vertical_levels": [{"from_charge": "+1", "to_charge": "0", "above_valence_edge_in_hse06_ev": 2.11, "below_conduction_edge_in_hse06_ev": 5.34}, {"from_charge": "0", "to_charge": "−1", "above_valence_edge_in_hse06_ev": 6.05, "below_conduction_edge_in_hse06_ev": 1.4}, {"from_charge": "−1", "to_charge": "0", "above_valence_edge_in_hse06_ev": 2.59, "below_conduction_edge_in_hse06_ev": 4.86}, {"from_charge": "−1", "to_charge": "−2", "above_valence_edge_in_hse06_ev": 6.54, "below_conduction_edge_in_hse06_ev": 0.91}, {"from_charge": "−2", "to_charge": "−1", "above_valence_edge_in_hse06_ev": 3.96, "below_conduction_edge_in_hse06_ev": 3.49}], "u_by_charge_in_hse06_ev": {"−1": 0.93}, "states_in_hse06": [{"charge": "+1", "unpaired_electrons": 1, "carriers": "on or beside the defect", "lowest_of_the_charges_tried_at_fermi_levels": "below 0.38 eV", "formation_energy_in_r2scan_ev": 8.39, "correction_included_in_hse06_ev": 0.58, "bonds_of_the_added_Pb": "O at 1.98, O at 1.99, O at 2.04, O at 2.23, O at 2.47 Å", "atoms_with_most_spin": [{"atom": "O65", "spin": 0.86, "from_the_added_atom_angstrom": 2.2, "bonds": "Si at 1.68, Pb at 2.23 Å"}], "other_minima": [{"uncorrected_energy_over_this_in_hse06_ev": 0.11, "unpaired_electrons": 1}, {"uncorrected_energy_over_this_in_hse06_ev": 0.25, "unpaired_electrons": 1}], "unpaired_electrons_tried_in_either_method": [1], "starts": {"HSE06": 3, "r²SCAN": 10}, "largest_force_ev_per_angstrom": 0.019, "relaxed_positions_of_atoms_that_moved_over_0.15_angstrom": {"O1": [5.69, 6.41, 10.21], "O2": [6.19, -0.19, 7.31], "O6": [11.74, 9.44, 7.83], "O11": [6.59, 5.36, 1.18], "O12": [8.42, 1.09, 6.84], "O16": [8.21, 9.8, 0.03], "O17": [0.37, 7.77, 6.19], "O22": [7.72, 4.77, 10.27], "O23": [7.31, 10.92, 4.52], "O27": [7.27, 10.77, 9.11], "O30": [5.76, 9.23, 3.28], "O32": [8.05, 7.35, 0.67], "O34": [5.47, 1.32, 9.34], "O37": [10.28, 8.53, 1.3], "O41": [5.93, 4.63, 8.35], "O42": [8.35, 3.4, 5.51], "O43": [0.31, 6.91, 8.78], "O46": [9.69, 10.56, 9.9], "O47": [0.45, 5.37, 5.21], "O51": [4.76, 4.26, 2.54], "O54": [10.01, 7.69, 7.27], "O56": [8.26, 1.08, 0.51], "O58": [8.45, 9.87, 6.54], "O59": [8.19, 9.3, 2.58], "O61": [7.01, 0.2, 2.62], "O67": [8.31, 3.34, 8.14], "O68": [8.14, 5.98, 8.01], "O72": [6.67, 2.7, 1.83], "Si74": [1.23, 6.77, 5.28], "Si77": [8.87, 2.63, 6.8], "Si88": [7.73, 1.51, 1.97], "Si90": [11.67, 7.9, 7.37], "Si91": [5.81, 3.96, 1.36], "Si92": [8.48, 11.14, -0.79], "Si93": [7.52, 4.64, 8.68], "Si102": [7.14, 6.24, -0.04], "Si103": [7.52, 11.13, 6.06], "Si104": [8.68, 8.74, 1.15], "Si106": [7.0, 10.25, 3.1], "Pb108": [9.8, 10.04, 7.98]}}, {"charge": "0", "unpaired_electrons": 0, "lowest_of_the_charges_tried_at_fermi_levels": "above 0.38 eV and below 4.26 eV", "formation_energy_in_r2scan_ev": 8.05, "bonds_of_the_added_Pb": "O at 2.00, O at 2.00, O at 2.01, O at 2.02 Å", "unpaired_electrons_tried_in_either_method": [0], "starts": {"HSE06": 2, "r²SCAN": 9}, "largest_force_ev_per_angstrom": 0.01, "relaxed_positions_of_atoms_that_moved_over_0.15_angstrom": {"O2": [6.29, -0.21, 7.28], "O6": [11.83, 9.35, 7.98], "O8": [0.97, 4.32, 8.97], "O10": [4.65, 6.61, 3.78], "O16": [8.1, 9.72, -0.06], "O17": [0.33, 7.77, 6.24], "O23": [7.51, 10.38, 4.66], "O25": [1.0, 8.62, 1.63], "O27": [7.25, 10.89, 9.16], "O30": [5.68, 9.22, 3.29], "O31": [1.58, 3.05, 4.98], "O37": [10.25, 8.61, 1.22], "O39": [0.6, 2.06, 1.69], "O42": [8.26, 3.48, 5.44], "O43": [0.3, 6.81, 8.79], "O46": [9.66, 10.64, 10.1], "O47": [0.45, 5.35, 5.24], "O51": [4.75, 4.33, 2.49], "O54": [9.99, 7.63, 7.31], "O56": [8.13, 0.97, 0.68], "O57": [3.29, 8.64, 2.98], "O58": [8.62, 9.97, 6.88], "O59": [8.07, 9.11, 2.45], "O61": [7.08, 0.19, 2.92], "O63": [6.5, 5.04, 4.44], "O65": [10.81, 0.85, 8.21], "O66": [10.51, 2.59, 6.41], "O72": [6.61, 2.64, 1.98], "Si88": [7.7, 1.47, 2.13], "Si90": [11.62, 7.85, 7.43], "Si91": [5.83, 3.92, 1.38], "Si92": [8.42, 11.14, -0.74], "Si95": [4.56, 8.23, 3.9], "Si103": [7.67, 11.01, 6.1], "Si104": [8.65, 8.66, 1.02], "Si106": [7.03, 10.1, 3.18], "Pb108": [10.1, 10.39, 8.16]}}, {"charge": "−1", "unpaired_electrons": 1, "carriers": "on or beside the defect", "lowest_of_the_charges_tried_at_fermi_levels": "above 4.26 eV and below 5.19 eV", "formation_energy_in_r2scan_ev": 11.23, "correction_included_in_hse06_ev": 0.27, "bonds_of_the_added_Pb": "O at 2.06, O at 2.12, O at 2.17, O at 2.22 Å", "atoms_with_most_spin": [{"atom": "Pb108", "spin": 0.35}, {"atom": "O46", "spin": 0.28, "from_the_added_atom_angstrom": 2.2, "bonds": "Si at 1.59, Pb at 2.22 Å"}, {"atom": "O6", "spin": 0.21, "from_the_added_atom_angstrom": 2.2, "bonds": "Si at 1.58, Pb at 2.17 Å"}], "unpaired_electrons_tried_in_either_method": [1], "starts": {"HSE06": 1, "r²SCAN": 16}, "largest_force_ev_per_angstrom": 0.034, "relaxed_positions_of_atoms_that_moved_over_0.15_angstrom": {"O1": [5.69, 6.37, 10.18], "O2": [6.34, -0.29, 7.34], "O6": [11.92, 9.45, 7.8], "O10": [4.69, 6.67, 3.88], "O11": [6.69, 5.32, 1.12], "O12": [8.29, 1.12, 6.47], "O16": [8.55, 9.83, -0.17], "O17": [0.33, 7.8, 6.14], "O22": [7.74, 4.76, 10.16], "O25": [1.03, 8.59, 1.63], "O30": [5.74, 9.29, 3.45], "O31": [1.58, 3.07, 4.98], "O32": [8.05, 7.4, 0.56], "O37": [10.25, 8.5, 1.39], "O38": [9.02, 2.16, 2.6], "O42": [8.27, 3.48, 5.44], "O43": [0.28, 6.91, 8.7], "O46": [9.39, 11.64, 10.38], "O51": [4.69, 4.48, 2.47], "O54": [10.0, 7.67, 7.19], "O56": [7.49, 0.76, 0.96], "O58": [8.77, 10.15, 7.19], "O59": [8.03, 9.42, 2.35], "O61": [7.02, 0.4, 3.42], "O62": [4.31, 8.55, 5.53], "O63": [6.51, 5.03, 4.43], "O65": [10.83, 0.84, 8.28], "O66": [10.47, 2.55, 6.45], "O67": [8.29, 3.26, 8.02], "O68": [8.11, 5.92, 7.87], "O72": [6.56, 2.8, 2.21], "Si88": [7.54, 1.52, 2.35], "Si90": [11.61, 7.97, 7.34], "Si91": [5.82, 4.0, 1.42], "Si92": [8.32, 11.39, -0.6], "Si93": [7.54, 4.58, 8.57], "Si95": [4.58, 8.29, 3.95], "Si102": [7.19, 6.22, -0.12], "Si104": [8.7, 8.79, 1.03], "Si106": [7.09, 10.21, 3.39], "Pb108": [10.22, 10.44, 8.71]}}, {"charge": "−2", "unpaired_electrons": 0, "carriers": "on or beside the defect", "lowest_of_the_charges_tried_at_fermi_levels": "above 5.19 eV", "formation_energy_in_r2scan_ev": 15.49, "correction_included_in_hse06_ev": 1.4, "bonds_of_the_added_Pb": "O at 2.15, O at 2.22, O at 2.36, O at 2.45 Å", "unpaired_electrons_tried_in_either_method": [0, 2], "starts": {"HSE06": 1, "r²SCAN": 19}, "largest_force_ev_per_angstrom": 0.031, "relaxed_positions_of_atoms_that_moved_over_0.15_angstrom": {"O1": [5.69, 6.4, 10.18], "O2": [6.34, -0.31, 7.4], "O6": [12.08, 9.49, 7.6], "O10": [4.75, 6.67, 3.92], "O11": [6.71, 5.34, 1.1], "O12": [8.25, 1.13, 6.53], "O16": [8.58, 9.94, -0.08], "O17": [0.32, 7.71, 6.06], "O22": [7.79, 4.85, 10.17], "O25": [1.03, 8.56, 1.64], "O29": [11.16, 3.51, 3.26], "O30": [5.74, 9.32, 3.49], "O31": [1.63, 3.02, 4.95], "O32": [8.0, 7.48, 0.59], "O37": [10.24, 8.49, 1.43], "O38": [9.01, 2.15, 2.59], "O41": [5.98, 4.61, 8.31], "O43": [0.31, 6.95, 8.66], "O46": [9.28, 11.86, 10.51], "O47": [0.47, 5.29, 5.17], "O51": [4.71, 4.52, 2.49], "O54": [10.06, 7.7, 7.16], "O56": [7.33, 0.73, 1.03], "O58": [8.78, 10.18, 7.3], "O59": [8.04, 9.45, 2.42], "O61": [7.04, 0.44, 3.51], "O62": [4.28, 8.56, 5.53], "O63": [6.55, 5.01, 4.45], "O65": [10.86, 0.75, 8.36], "O67": [8.34, 3.3, 8.06], "O68": [8.16, 5.96, 7.85], "O69": [1.46, 7.19, 3.77], "O72": [6.56, 2.84, 2.27], "Si74": [1.23, 6.7, 5.28], "Si76": [5.01, 5.07, 3.99], "Si85": [0.7, 4.06, 4.16], "Si88": [7.51, 1.53, 2.38], "Si90": [11.68, 8.04, 7.26], "Si91": [5.84, 4.02, 1.44], "Si92": [8.3, 11.51, -0.53], "Si93": [7.6, 4.62, 8.58], "Si95": [4.6, 8.3, 3.96], "Si96": [9.43, 6.26, 6.9], "Si102": [7.21, 6.28, -0.11], "Si103": [7.82, 10.96, 6.37], "Si104": [8.69, 8.86, 1.07], "Si106": [7.1, 10.24, 3.47], "Pb108": [10.3, 10.31, 8.91]}}], "notes_on_the_results": {"warnings": ["HSE06 often shares a hole between two O in silica, as at five of our six sites of Al there, where spin resonance finds it on one."]}}